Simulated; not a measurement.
{"formula": "MgNiAl3", "space_group": "Pnma", "property": "relaxed structure and formation energy", "method": {"name": "r²SCAN", "program": "dft", "known_error": "On alloys and other crystals with few anions or none in our tests, it missed measured formation enthalpies by 0.05 eV per atom and volumes by 1.5% on average. Its competing phases and elements may have used any of our builds. Put on one zero, their energies agreed within 0.13 meV per atom in nine of ten, but about one magnetic run in fifty ended in another state."}, "notes": ["A learned potential took the relaxation's first steps, and DFT finished it. No distortion of lower symmetry was looked for, except any that an order of spins or orbitals brings, so the crystal may be unstable against one.", "The hull is built from a list of measured and predicted phases of these elements, in the same method. Most of those were relaxed by a learned potential and then loosely by DFT, which in a few left the potential's cell as it was.", "In our tests the cohesive energies of 22 transition metals missed by 0.4 eV per atom on average, and a compound carries its elements' errors in proportion.", "The states at the Fermi level are averaged over about 0.1 eV.", "A label such as Al1 counts that element's sites, in the structure's order.", "The formation energy is relative to hcp Mg, ferromagnetic fcc Ni and fcc Al."], "caution": "Some of these results are doubtful; see the notes after them.", "values": {"formation_energy_eV_per_atom": -0.299, "energy_above_hull_meV_per_atom": 35, "cohesive_energy_eV_per_atom": 3.73, "band_gap_eV": 0.0, "states_at_fermi_level_per_eV_per_atom": 0.28, "unenhanced_sommerfeld_coefficient_mJ_per_K2_per_mol_of_atoms": 0.66, "density_g_per_cm3": 3.36, "volume_Å3_per_atom": 16.21, "magnetic_order": "none", "dimensions_of_bonding": 3, "is_polar": false, "nearest_neighbours_Å": {"Ni–Al": 2.37, "Mg–Ni": 2.75}, "neighbours": {"Mg": "2 Ni at 2.75 Å, 10 Al at 2.96 to 3.48 Å and 2 Mg at 3.36 Å", "Ni": "7 Al at 2.37 to 2.49 Å and 2 Mg at 2.75 Å", "Al1": "3 Ni (1 at 2.43 and 2 at 2.49 Å), 6 Al (3 at 2.69, 1 at 2.72 and 2 at 2.85 Å) and 3 Mg (1 at 3.09 and 2 at 3.16 Å) [distorted cuboctahedron]", "Al2": "2 Ni at 2.45 Å, 6 Al at 2.69 to 2.83 Å and 4 Mg (1 at 3.07, 2 at 3.14 and 1 at 3.48 Å)", "Al3": "2 Ni at 2.37 and 2.38 Å (161° apart), 6 Al (2 at 2.79, 2 at 2.83 and 2 at 2.85 Å) and 3 Mg (2 at 2.96 and 1 at 3.21 Å)"}, "shortest_distances_of_other_pairs_Å": {"Ni–Ni": 3.83}, "lowest_mixture_of_other_formulas": [{"formula": "Mg6Ni7Al16", "space_group": "Fm-3m", "share_of_atoms": 0.512, "formation_energy_eV_per_atom": -0.399, "structure_is_by_analogy": true}, {"formula": "MgNiAl4", "space_group": "Pmma", "share_of_atoms": 0.459, "formation_energy_eV_per_atom": -0.282, "structure_is_from": "Alexandria"}, {"formula": "Mg3Al2", "space_group": "P4_132", "share_of_atoms": 0.029, "formation_energy_eV_per_atom": -0.018, "structure_is_from": "OQMD"}], "energy_above_that_mixture_meV_per_atom": 35}, "structure": {"cell": {"a": 8.033, "b": 3.829, "c": 10.537}, "sites": [["Mg", "4c", 0.1708, 0.25, 0.0153], ["Ni", "4c", 0.1408, 0.25, 0.6356], ["Al", "4c", 0.0447, 0.25, 0.4169], ["Al", "4c", 0.3314, 0.25, 0.2796], ["Al", "4c", 0.4156, 0.25, 0.719]], "relaxed_in": "r²SCAN", "before_relaxation": {"source": "a calculated one from the Alexandria database", "space_group": "Pnma", "cell": {"a": 8.075, "b": 3.813, "c": 10.741}, "sites": [["Mg", "4c", 0.1705, 0.25, 0.0148], ["Ni", "4c", 0.1407, 0.25, 0.6344], ["Al", "4c", 0.0477, 0.25, 0.4168], ["Al", "4c", 0.3327, 0.25, 0.281], ["Al", "4c", 0.4166, 0.25, 0.7176]]}}, "notes_on_the_results": {"notes": ["Another structure of this formula, one from Alexandria in space group P2_1/m, lies 5 meV per atom above the crystal, which counts as a tie, and has nearly the same volume.", "No lower state came from starting with parallel or opposed spins."]}, "run_times": {"relaxation_and_ground_state": ["The learned potential PET-OMat, first guess at the structure, which DFT may not use (20 atoms): 12 s on 4 vCPUs (AMD EPYC).", "r²SCAN single point, 3 runs (20 atoms): from 7 s (120 k-points, light settings) to 13 s (144 k-points, light settings) on 4 vCPUs (AMD EPYC), summing to 30 s.", "r²SCAN single point, 9 runs: from 9 s (20 atoms, 120 k-points, spin-polarised, light settings) to 25 s (40 atoms, 72 k-points, spin-polarised, light settings) on 16 vCPUs, summing to 2.3 min.", "r²SCAN relaxation, 2 runs (20 atoms): 13 s (264 k-points, 4 steps) and 15 s (120 k-points, 7 steps) on 16 vCPUs (AMD EPYC).", "r²SCAN single point with band energies (20 atoms, 144 k-points, bands at 144 k-points): 14 s on 16 vCPUs (AMD EPYC).", "Together these used 51 vCPU-minutes."]}}